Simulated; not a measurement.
{"formula": "Fe3Ga", "space_group": "P6_3/mmc", "property": "electric field gradients and quadrupole couplings", "method": {"name": "r²SCAN", "program": "dft", "known_error": "In our tests on 74 crystals, none a known magnet or with a U, 83 quadrupole couplings lay typically 10% from the measured ones, but small ones can be far off, and in four salts with nearly degenerate d orbitals Fe's Mössbauer splittings were mostly 1.6 to 3 times too large."}, "notes": ["The gradients are for atoms at rest. Vzz is the tensor's principal value of largest size. A coupling is the size of eQVzz/h, for the isotope's tabulated quadrupole moment Q (Stone, IAEA, INDC(NDS)-0833, 2021).", "The gradients are those of the magnetic state, whose order, uneven filling of the orbitals or slight distortion can give a site a gradient or an asymmetry that the structure's symmetry forbids. Where it makes a site's atoms differ, the largest is given. An NQR line leaves out the hyperfine field of that order, which would split it.", "The remaining notes are on the crystal's structure and ground state.", "A real form can lie above another if it is made at high pressure or temperature. DFT can also misrank two forms, as r²SCAN puts rutile above anatase, and hcp Co above bcc.", "r²SCAN puts the magnetic metals Cr, Fe and Co too low in energy beside many of their compounds, so one that has been made can seem unstable, most of all where that element is among its competing phases.", "r²SCAN can give a metal moments that are too large, or that the real one lacks, and can choose the wrong order."], "caution": "Some of these results are doubtful; see the notes after them.", "values": {"sites": {"Fe": {"Vzz_1e21_V_per_m2": 2.9, "asymmetry": 0.13}, "Ga": {"Vzz_1e21_V_per_m2": 0.17, "asymmetry": 0.0, "Vzz_axis": "along c", "isotope": "69Ga", "quadrupole_coupling_size_MHz": 0.699, "highest_NQR_line_MHz": 0.349}}}, "structure": {"cell": {"a": 5.162, "c": 4.228}, "sites": [["Fe", "6h", 0.8405, 0.681, 0.25], ["Ga", "2c", "1/3", "2/3", 0.25]], "relaxed_in": "r²SCAN", "starting_structure": "a calculated one from the Materials Project"}, "ground_state": {"method": "r²SCAN", "program": "dft", "energy_above_hull_meV_per_atom": 38, "magnetic_order": "ferromagnetic"}, "notes_on_the_results": {"notes": ["At Ga, a coarser mesh of k-points changes the gradient by 13%.", "By Löwdin's projections, Ga's p orbital along the axis of Vzz holds 1.00 electrons, and the two across it 0.95 each on average. These counts move charge from anions to cations, so they compare only between sites with like neighbours, and to about 0.03 electron. So small an imbalance says little about the gradient.", "At Fe, a coarser mesh of k-points may change the gradient by up to a quarter, or by 0.04 × 10²¹ V/m² where it is small.", "The remaining notes are on the crystal's structure and ground state.", "The crystal lies 38 meV per atom above another structure of this formula, a measured one (COD 1525358) in space group Pm-3m."]}, "run_times": {"this_property": ["r²SCAN single point with electric field gradients, 2 runs (8 atoms, spin-polarised): 26 s (2,205 k-points) and 40 s (4,864 k-points) on 16 vCPUs (AMD EPYC).", "r²SCAN single point (8 atoms, 1,200 k-points, spin-polarised): 1.7 min on 4 vCPUs (Intel Xeon).", "Together these used 24 vCPU-minutes."]}}